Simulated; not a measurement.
{"material": "amorphous SiO₂/largely crystalline HfO₂ with an oxide layer of 75% Ba and 25% Po", "family": "dipole layers between amorphous silica and largely crystalline hafnia", "design": {"dopant": "Ba", "codopant": "Po", "share": 25}, "added_cations_1e14_per_cm2": {"Ba": 5.44, "Po": 1.81}, "method": "Learned potentials made this structure. NEP89 quenched the two films, and PET-MAD relaxed them, and then, with every mass set to 25 u, melted the middle of the stack at 5000 K, held it at 3200 K for 4.5 ps, cooled it to 1400 K in 9 ps and then to 100 K, and relaxed it. r²SCAN at 500 eV (PAW, Γ point, dipole correction) then relaxed it for up to 12 steps, towards 0.12 eV/Å. Atoms tagged 0 stayed where the potentials put them, and those tagged 2 moved as one body. The undoped stacks' and crystalline oxides' values were calculated beforehand in the DFT code, with the same PAW files. A threshold shift is the vacuum step of a blank, which is the same stack with a layer of HfO₂, less this stack's.", "check_against_measurements": "This method missed its check: for six elements, differences between mean shifts were 0.32 V off, where 0.25 was allowed and predicting no change gives 0.44. That supports a large change's direction, and not its size. The other quantities are unchecked. No measured shift was compared for Ba. No measured shift was compared for Po.", "limits": "There is no silicon channel, gate metal or fixed charge, and the layer was put at the interface by hand. The potentials have no explicit long-range electrostatics. PET-MAD's energies favour large dipoles more than r²SCAN's do, so it probably exaggerates differences between layers. The slab's free faces can set its gap. The melt's height is fixed by an assumed volume for each oxide, which the added thickness mostly repeats.", "note": "This is one small glass. Its step scatters from glass to glass by 0.6 to 1.2 V, depending on the layer, so only the mean of many is a prediction. A state's shares are as the DFT code divides it among the atoms, and another division would give other shares.", "zero_of_the_shifts": "The blank only adds HfO₂ to HfO₂, which should shift nothing, yet its vacuum step lies 0.26 ± 0.05 V from that of the stack with no layer, for an unknown cause. So the zero of these shifts is unsure by about that much, and those from the blank were mostly more negative than the measured ones.", "threshold_shift_of_all_cells_V": {"mean": -1.208, "standard_error": 0.083, "cells": 128, "mean_from_the_stack_with_no_layer": -0.944}, "r2SCAN": {"vacuum_step_hafnia_less_silica_eV": -1.048, "slab_gap_eV": 3.178, "highest_filled_state_shares": {"Si": 0.05, "O": 0.93, "Hf": 0.0, "Po": 0.0, "Ba": 0.02}, "lowest_empty_state_shares": {"Si": 0.0, "O": 0.47, "Hf": 0.09, "Po": 0.43, "Ba": 0.01}, "threshold_shift_V": -0.569, "largest_force_left_eV_per_angstrom": 0.431, "dopants": {"Ba": {"effective_coordination_number": 5.0, "oxygen_bond_angstrom": 2.667, "share_of_its_oxygens_on_Si": 0.54, "share_of_its_oxygens_on_Hf": 0.42}, "Po": {"effective_coordination_number": 3.86, "oxygen_bond_angstrom": 2.136, "share_of_its_oxygens_on_Si": 0.2, "share_of_its_oxygens_on_Hf": 0.7}}, "Si_O_Si_bridges": 44, "oxygens_on_one_Si": 8, "O_O_bonds": 0}, "structure_from_the_learned_potentials": {"cell_angstrom": [10.5, 10.5, 30.0], "elements": "Si O Si O O O O O O Si O O O O Si Si O Si O Si O O O O Si O Si Si O O Si O O Si Si Si O O O Si O Si O O O Si Si Si Si O O O O O O O O O O O Si Si O O Si O O Si O O O O Hf O O O O O O O O O O O Hf Hf Hf O Hf O O O O O Hf Hf O O Hf O Hf O O O Hf O O O O Hf Hf O O Hf O O O O Hf Hf O O Hf Hf O O Hf O O Hf O O O Hf Hf O O O Hf O Hf O Hf O O O O O Po O Ba O Ba Ba Po Ba O O Ba O Ba O", "tags": "111010101100101011100001100001100000100110101101111001101110001000011100111121222112111212221112212122221211222122212111211211122111122112212222111111111111111111", "positions_angstrom": [[4.117, 9.838, 11.786], [10.417, 0.989, 10.471], [3.442, 9.49, 14.671], [9.895, 1.526, 6.359], [6.727, 2.579, 12.999], [2.95, 8.216, 5.637], [3.434, 9.085, 13.04], [3.954, 6.67, 9.061], [8.796, 0.009, 12.39], [0.769, 0.804, 14.652], [7.539, 0.433, 5.59], [5.524, 9.154, 5.562], [1.496, 6.824, 12.033], [8.316, 4.594, 8.002], [6.822, 8.842, 10.951], [4.426, 3.384, 8.884], [9.917, 0.339, 15.356], [7.24, 4.413, 9.204], [1.998, 2.486, 10.588], [0.412, 2.685, 6.902], [1.203, 8.597, 7.548], [1.874, 0.763, 8.526], [1.94, 2.366, 6.485], [7.309, 5.835, 9.981], [8.122, 6.154, 11.335], [10.326, 4.081, 6.337], [7.068, 9.426, 6.032], [8.041, 10.284, 8.631], [0.317, 2.795, 8.53], [5.924, 8.075, 9.843], [9.874, 1.074, 12.029], [9.375, 7.399, 7.582], [2.1, 6.208, 7.131], [9.219, 7.242, 5.965], [4.06, 9.236, 6.291], [2.875, 1.327, 7.336], [9.281, 2.669, 12.222], [3.12, 4.274, 8.556], [8.546, 5.795, 5.64], [7.732, 3.285, 12.019], [5.752, 9.568, 11.956], [1.636, 7.568, 6.358], [7.642, 7.672, 11.748], [5.764, 4.244, 8.531], [7.516, 3.298, 10.361], [3.367, 2.464, 11.474], [8.265, 1.59, 6.467], [4.438, 8.207, 9.268], [0.611, 6.801, 10.72], [4.514, 3.058, 10.459], [7.631, 9.97, 10.134], [0.289, 7.352, 5.432], [3.415, 0.221, 6.292], [9.724, 6.034, 11.143], [3.64, 9.034, 10.433], [9.588, 9.929, 8.296], [7.81, 4.945, 12.392], [3.78, 0.901, 11.769], [0.695, 0.988, 13.009], [7.849, 1.303, 8.046], [10.303, 8.498, 8.345], [2.657, 5.803, 8.606], [1.431, 5.899, 9.632], [7.112, 9.356, 7.664], [8.732, 4.411, 6.458], [4.313, 8.902, 7.842], [8.168, 8.371, 5.43], [1.008, 1.73, 9.558], [2.007, 10.229, 15.014], [0.102, 8.114, 9.892], [4.19, 2.051, 7.982], [7.878, 3.098, 5.966], [7.607, 9.918, 18.248], [7.423, 0.539, 16.751], [0.84, 0.748, 20.916], [9.587, 6.253, 14.953], [0.77, 4.374, 24.569], [4.238, 6.05, 20.869], [4.272, 4.375, 24.569], [0.771, 9.624, 24.569], [9.523, 1.965, 22.56], [4.248, 0.752, 20.936], [5.936, 0.703, 18.981], [7.772, 9.623, 24.568], [0.853, 4.784, 19.236], [4.29, 10.027, 19.271], [6.048, 7.505, 20.369], [4.273, 9.623, 24.569], [2.542, 7.449, 20.426], [6.022, 9.941, 22.749], [6.02, 1.968, 22.56], [9.523, 9.94, 22.748], [4.203, 3.244, 20.657], [9.571, 6.094, 19.014], [4.268, 4.726, 19.235], [2.521, 8.473, 24.14], [4.268, 7.183, 24.507], [0.812, 6.111, 20.923], [9.523, 3.224, 24.142], [0.708, 3.218, 20.52], [4.272, 5.808, 23.039], [7.774, 4.374, 24.57], [7.774, 7.182, 24.51], [4.273, 1.934, 24.516], [9.447, 7.417, 20.506], [2.522, 4.692, 22.751], [0.575, 7.969, 17.095], [5.782, 8.726, 18.603], [9.523, 4.688, 22.747], [6.022, 3.223, 24.142], [9.523, 8.472, 24.14], [7.757, 1.199, 20.94], [0.772, 7.182, 24.513], [4.274, 0.561, 23.044], [2.516, 7.219, 22.555], [7.848, 8.577, 20.25], [0.773, 1.933, 24.515], [9.405, 0.391, 18.844], [9.509, 6.627, 16.783], [2.47, 2.107, 20.35], [2.524, 1.971, 22.561], [4.282, 8.579, 20.72], [7.747, 4.89, 19.029], [2.522, 3.225, 24.144], [8.244, 8.212, 17.302], [5.969, 6.102, 18.944], [5.91, 2.024, 20.45], [6.023, 4.691, 22.751], [6.023, 7.216, 22.557], [9.646, 1.768, 20.389], [7.757, 6.022, 20.882], [7.943, 5.236, 17.114], [2.521, 3.576, 18.843], [7.773, 0.558, 23.042], [0.772, 5.81, 23.039], [2.756, 0.804, 18.791], [6.193, 3.58, 19.184], [7.772, 1.932, 24.511], [0.774, 0.56, 23.042], [2.59, 5.263, 14.745], [7.774, 5.807, 23.04], [9.525, 7.216, 22.557], [6.022, 8.473, 24.139], [2.523, 9.944, 22.752], [1.153, 2.284, 15.235], [3.246, 3.412, 12.744], [3.681, 8.021, 15.376], [4.15, 5.113, 17.099], [0.972, 9.632, 18.165], [2.801, 8.676, 18.647], [3.762, 6.15, 12.609], [0.611, 8.52, 19.943], [5.998, 7.122, 16.534], [0.321, 4.635, 13.485], [2.484, 6.256, 16.472], [3.648, 2.608, 15.216], [9.083, 3.352, 19.165], [0.641, 5.126, 17.18], [9.211, 2.387, 16.615], [4.607, 0.037, 14.963], [7.184, 0.266, 14.188], [2.513, 6.043, 19.023]]}, "structure_after_r2SCAN": {"cell_angstrom": [10.5, 10.5, 30.0], "elements": "Si O Si O O O O O O Si O O O O Si Si O Si O Si O O O O Si O Si Si O O Si O O Si Si Si O O O Si O Si O O O Si Si Si Si O O O O O O O O O O O Si Si O O Si O O Si O O O O Hf O O O O O O O O O O O Hf Hf Hf O Hf O O O O O Hf Hf O O Hf O Hf O O O Hf O O O O Hf Hf O O Hf O O O O Hf Hf O O Hf Hf O O Hf O O Hf O O O Hf Hf O O O Hf O Hf O Hf O O O O O Po O Ba O Ba Ba Po Ba O O Ba O Ba O", "tags": "111010101100101011100001100001100000100110101101111001101110001000011100111121222112111212221112212122221211222122212111211211122111122112212222111111111111111111", "positions_angstrom": [[4.106, 9.841, 11.764], [10.436, 1.02, 10.502], [3.4, 9.71, 14.656], [9.895, 1.526, 6.359], [6.718, 2.648, 12.993], [2.95, 8.216, 5.637], [3.361, 9.251, 13.056], [3.954, 6.67, 9.061], [8.758, 0.098, 12.38], [0.802, 1.141, 14.702], [7.539, 0.433, 5.59], [5.524, 9.154, 5.562], [1.468, 6.844, 12.026], [8.316, 4.594, 8.002], [6.811, 8.86, 10.949], [4.426, 3.384, 8.884], [10.157, 0.594, 15.694], [7.235, 4.432, 9.192], [2.024, 2.497, 10.577], [0.412, 2.685, 6.902], [1.203, 8.597, 7.548], [1.874, 0.763, 8.526], [1.94, 2.366, 6.485], [7.292, 5.857, 9.967], [8.114, 6.183, 11.311], [10.326, 4.081, 6.337], [7.068, 9.426, 6.032], [8.041, 10.284, 8.631], [0.317, 2.795, 8.53], [5.924, 8.089, 9.838], [9.847, 1.158, 12.037], [9.375, 7.399, 7.582], [2.1, 6.208, 7.131], [9.219, 7.242, 5.965], [4.06, 9.236, 6.291], [2.875, 1.327, 7.336], [9.269, 2.75, 12.204], [3.12, 4.274, 8.556], [8.546, 5.795, 5.64], [7.718, 3.335, 11.998], [5.728, 9.543, 11.973], [1.636, 7.568, 6.358], [7.648, 7.697, 11.73], [5.764, 4.244, 8.531], [7.501, 3.326, 10.353], [3.388, 2.454, 11.467], [8.265, 1.59, 6.467], [4.44, 8.203, 9.262], [0.601, 6.818, 10.706], [4.512, 3.126, 10.474], [7.611, 9.994, 10.135], [0.289, 7.352, 5.432], [3.415, 0.221, 6.292], [9.707, 6.045, 11.086], [3.625, 8.993, 10.445], [9.588, 9.929, 8.296], [7.801, 4.991, 12.382], [3.842, 0.904, 11.656], [0.605, 1.095, 13.087], [7.849, 1.303, 8.046], [10.303, 8.498, 8.345], [2.657, 5.803, 8.606], [1.452, 5.903, 9.653], [7.112, 9.356, 7.664], [8.732, 4.411, 6.458], [4.313, 8.902, 7.842], [8.168, 8.371, 5.43], [1.018, 1.74, 9.559], [2.174, 10.742, 15.008], [0.105, 8.133, 9.892], [4.19, 2.051, 7.982], [7.878, 3.098, 5.966], [7.37, 10.581, 18.002], [7.289, 1.301, 16.543], [0.587, 1.394, 20.664], [9.53, 6.695, 14.74], [0.503, 5.055, 24.316], [3.95, 6.717, 20.62], [4.004, 5.056, 24.316], [0.504, 10.305, 24.317], [9.256, 2.646, 22.307], [3.982, 1.395, 20.665], [5.661, 1.368, 18.685], [7.504, 10.304, 24.316], [0.55, 5.407, 19.021], [4.02, 10.663, 18.999], [5.792, 8.181, 20.128], [4.005, 10.304, 24.316], [2.255, 8.109, 20.134], [5.755, 10.621, 22.497], [5.752, 2.648, 22.307], [9.255, 10.621, 22.496], [3.938, 3.878, 20.42], [9.294, 6.76, 18.769], [4.012, 5.369, 19.04], [2.253, 9.154, 23.887], [4.001, 7.864, 24.254], [0.536, 6.766, 20.678], [9.255, 3.904, 23.889], [0.439, 3.843, 20.269], [4.005, 6.489, 22.786], [7.506, 5.055, 24.317], [7.507, 7.862, 24.257], [4.006, 2.614, 24.264], [9.202, 8.086, 20.26], [2.254, 5.373, 22.498], [0.393, 8.461, 16.875], [5.555, 9.381, 18.359], [9.255, 5.368, 22.494], [5.755, 3.904, 23.89], [9.255, 9.153, 23.888], [7.487, 1.824, 20.678], [0.504, 7.862, 24.261], [4.006, 1.242, 22.791], [2.248, 7.9, 22.303], [7.603, 9.247, 19.976], [0.505, 2.614, 24.262], [9.185, 1.033, 18.585], [9.282, 7.204, 16.534], [2.212, 2.732, 20.078], [2.256, 2.652, 22.308], [4.016, 9.234, 20.465], [7.48, 5.552, 18.806], [2.254, 3.906, 23.891], [8.027, 8.921, 16.976], [5.705, 6.758, 18.73], [5.644, 2.658, 20.187], [5.756, 5.372, 22.498], [5.755, 7.897, 22.305], [9.384, 2.394, 20.15], [7.494, 6.692, 20.64], [7.66, 5.9, 16.887], [2.254, 4.227, 18.616], [7.506, 1.239, 22.789], [0.504, 6.491, 22.787], [2.535, 1.484, 18.472], [5.928, 4.236, 18.964], [7.504, 2.612, 24.259], [0.506, 1.241, 22.79], [2.556, 5.457, 14.57], [7.507, 6.488, 22.787], [9.258, 7.897, 22.305], [5.754, 9.154, 23.887], [2.256, 10.625, 22.499], [1.068, 2.688, 15.113], [3.279, 3.346, 12.773], [3.327, 8.263, 15.395], [3.952, 5.661, 16.917], [0.673, 10.201, 17.787], [2.55, 9.325, 18.388], [3.72, 5.894, 12.334], [0.333, 9.163, 19.687], [5.742, 7.732, 16.339], [0.197, 4.875, 13.484], [2.241, 6.56, 16.223], [3.575, 2.905, 15.378], [8.794, 3.997, 18.957], [0.225, 5.529, 16.998], [9.11, 3.002, 16.471], [4.742, -0.05, 15.061], [7.162, 0.372, 14.192], [2.217, 6.688, 18.734]]}, "run_times": ["melt and quench of 2 cells with the learned potential PET-MAD, 64 runs (162 atoms): 1,970 to 12,846 s each on 4 vCPUs (AMD EPYC, Intel Xeon).", "r²SCAN relaxation, 128 runs (162 atoms): 371 to 2,532 s each on 16 vCPUs (AMD EPYC, Intel Xeon).", "HSE06 single point, 4 runs (162 atoms): 584 to 1,464 s each on 16 vCPUs (AMD EPYC, Intel Xeon)."]}